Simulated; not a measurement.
{"conductor": "Ta (bcc)", "boundary": "Σ5 (001) twist boundary", "disorientation_deg": 36.9, "series": ["The resistance of grain boundaries in Ta (bcc): twist on (001)", "The resistance of the Σ5 (001) twist boundary in cubic conductors"], "method": "Landauer transmission at zero bias between two semi-infinite perfect crystals, from plane-wave PAW DFT in our DFT code, in r²SCAN, PBEsol, LAK (the meta-GGA of Lebeda, Aschebrock and Kümmel) and PBEsol+SOC (with spin–orbit coupling), all on one structure. The junction's potential comes from a slab of 156 atoms, with about 15 Å or more of each crystal, k-points that span 38 Å or more, a Gaussian smearing of 0.1 eV and no search for lower electronic states. Each crystal's potential comes from a bulk run of its own. The plane waves fade out smoothly around 330 eV in r²SCAN, 300 eV in PBEsol, 570 eV in LAK and 300 eV in PBEsol+SOC. The conductance per area, G, is averaged over the electrons' energies at 300 K, with the atoms at rest, and is summed over 384 inequivalent k-points in r²SCAN, which the program refined. With G₁ and G₂ the perfect crystals' ballistic conductances, the specific resistance is 1/G − (1/G₁ + 1/G₂)/2, a formula that takes the arriving electrons' directions to be randomised. 1 fΩ m² is 10⁻¹⁵ Ω m². In r²SCAN, PBEsol, LAK and PBEsol+SOC we left out the program's second self-consistent run, at 300 K and on refined k-points.", "structure_found_by": "The clean boundary is flat, ordered and at 0 K. 1,224 trials on interatomic potentials, ranked by the learned potential PET-MAD, proposed its forms. r²SCAN relaxed the best in a periodic bicrystal, whose boundaries are about 15 Å apart, and this is the lowest that ended soundly, or the simplest that ties with it. It was then set between two perfect crystals at r²SCAN's lattice, which were held at the offset of that bicrystal's grains, and r²SCAN relaxed the 22 Å between them again, in a slab with about 7 Å or more of each.", "tests": "On 15 ordered grain boundaries in 11 conductors, 25 Å of each crystal in the slab changed the resistance by at most 0.5%. Relaxing a region about 10 Å thicker around each of those boundaries changed its resistance by at most 2%. As a second code, SIESTA with TBtrans repeated 200 of our smaller ordered boundaries in PBEsol, on the same structures and by the same formula. Of those, 95 had a guest, and 183 were drawn at random. It gave no result on 2 more. Our DFT code's whole resistance differed from SIESTA's by a median 1.3%, and by at most 20%.", "lab_check": "This method missed its lab check. As a share of what measured polycrystals show for each boundary crossed, which is itself uncertain by up to twofold, the median resistance of clean coincidence boundaries was about 90% in Al, 20% in Cu and 20% in Ni. Against less certain measurements it was about 50% in Au and 80% in Mo. Aluminium's coherent twin resisted 9 times as much as in its one measurement, in each of two programs. Earlier studies by this method missed too, as real boundaries in bulk metals resisted more than the calculated ones.", "results": {"r²SCAN": {"specific_resistance_fOhm_m2": 1.3, "conductance_per_fOhm_m2": 0.5366, "perfect_crystal's_ballistic_conductance_per_fOhm_m2": 1.77, "percent_of_channels_reflected": 69.7, "percent_that_must_reflect_for_want_of_a_channel_at_the_same_wavevector_of_this_cell": 4.0, "program's_estimate_of_the_k_sum's_error_in_the_conductance_percent": 0.7}, "PBEsol": {"specific_resistance_fOhm_m2": 1.18, "conductance_per_fOhm_m2": 0.5764, "perfect_crystal's_ballistic_conductance_per_fOhm_m2": 1.81, "percent_of_channels_reflected": 68.2, "percent_that_must_reflect_for_want_of_a_channel_at_the_same_wavevector_of_this_cell": 4.0, "program's_estimate_of_the_k_sum's_error_in_the_conductance_percent": 0.8}, "LAK": {"specific_resistance_fOhm_m2": 1.47, "conductance_per_fOhm_m2": 0.4852, "perfect_crystal's_ballistic_conductance_per_fOhm_m2": 1.69, "percent_of_channels_reflected": 71.3, "percent_that_must_reflect_for_want_of_a_channel_at_the_same_wavevector_of_this_cell": 4.0, "program's_estimate_of_the_k_sum's_error_in_the_conductance_percent": 0.8}, "PBEsol+SOC": {"specific_resistance_fOhm_m2": 1.19, "conductance_per_fOhm_m2": 0.5728, "perfect_crystal's_ballistic_conductance_per_fOhm_m2": 1.8, "percent_of_channels_reflected": 68.2, "percent_that_must_reflect_for_want_of_a_channel_at_the_same_wavevector_of_this_cell": 4.0, "program's_estimate_of_the_k_sum's_error_in_the_conductance_percent": 0.8}}, "range_across_methods_as_percent_of_their_mean": 22.2, "resistivity_that_one_such_boundary_across_a_line_every_10_nm_would_add_uOhm_cm": {"r²SCAN": 13.0, "PBEsol": 11.8, "LAK": 14.7, "PBEsol+SOC": 11.9}, "copper_calculated_likewise": {"boundary": "Σ5 (210)[001] symmetric tilt boundary", "specific_resistance_fOhm_m2": {"r²SCAN": 0.142, "PBEsol": 0.14, "LAK": 0.146}, "this_boundary's_over_that": {"r²SCAN": 9.2, "PBEsol": 8.4, "LAK": 10}}, "the_boundary": {"about": "In r²SCAN, for the clean boundary in the periodic bicrystal. A bond joins atoms within 3.99 Å. An atom is disturbed if its neighbours lie, as a root mean square, over a tenth of the shortest bond from their places in either grain.", "lattice_constants_A": [3.305, 3.305, 3.305], "energy_J_m2": 1.249, "excess_volume_A3_per_A2": 0.31, "repeat's_area_A2": 54.6, "the_boundary's_plane_is": "no mirror or glide plane", "disturbed_atoms_per_nm2": 47.6, "net_bonds_missing_per_nm2": 7.3, "shortest_distances_A": {"bicrystal": {"Ta–Ta": 2.78}, "bulk": {"Ta–Ta": 2.86}}}, "its_electrons": {"method": "r²SCAN", "percent_reflected_at_0.15_eV_below_the_Fermi_level_at_it_and_0.15_eV_above": [69, 70, 70], "least_and_most_Bader_charge_e": {"between_the_crystals": {"Ta": [-0.26, 0.21]}, "in_the_lower_crystal": {"Ta": 0.0}}}, "structure": {"repeat_in_the_plane_A": [[5.2254, -5.2254, 0.0], [5.2254, 5.2254, 0.0]], "lower_crystal": {"fills_the_heights_below_A": 3.623, "vectors_A": [[3.1352, -1.0451, 0.0], [1.0451, 3.1352, 0.0], [-2.0902, -1.0451, 1.6524]], "atoms_A": [["Ta", 6.793, -0.523, 7.754]]}, "atoms_between_A": [["Ta", 5.747, -3.657, 4.446], ["Ta", 6.795, -0.525, 4.446], ["Ta", 2.618, -2.615, 4.439], ["Ta", 3.658, 0.522, 4.45], ["Ta", 4.699, 3.659, 4.439], ["Ta", 8.885, 0.521, 6.104], ["Ta", 4.701, -1.576, 6.099], ["Ta", 5.751, 1.577, 6.079], ["Ta", 1.567, -0.535, 6.079], ["Ta", 2.617, 2.618, 6.099], ["Ta", 5.744, -3.666, 7.752], ["Ta", 6.801, -0.518, 7.752], ["Ta", 2.612, -2.62, 7.765], ["Ta", 3.66, 0.52, 7.758], ["Ta", 4.708, 3.66, 7.765], ["Ta", 1.571, -0.505, 9.386], ["Ta", 5.749, 1.545, 9.386], ["Ta", 7.832, -2.574, 9.405], ["Ta", 4.713, -1.613, 9.405], ["Ta", 8.885, 0.52, 9.431], ["Ta", 3.66, 0.519, 10.907], ["Ta", 6.777, -0.496, 11.041], ["Ta", 5.769, -3.692, 11.041], ["Ta", 4.828, 3.599, 11.108], ["Ta", 7.717, 2.665, 11.109], ["Ta", 8.886, 0.518, 12.588], ["Ta", 7.841, -2.569, 12.615], ["Ta", 4.705, -1.62, 12.615], ["Ta", 5.193, 1.101, 13.184], ["Ta", 2.128, -0.066, 13.183], ["Ta", 4.937, 3.754, 14.083], ["Ta", 7.61, 2.507, 14.084], ["Ta", 7.269, -0.484, 14.682], ["Ta", 5.277, -3.707, 14.68], ["Ta", 3.037, 1.855, 15.28], ["Ta", 4.284, -0.819, 15.282], ["Ta", 5.691, 1.598, 16.18], ["Ta", 1.631, -0.563, 16.18], ["Ta", 9.36, -1.051, 16.748], ["Ta", 3.187, -3.139, 16.749], ["Ta", 6.274, -2.096, 16.779], ["Ta", 3.196, 1.96, 18.255], ["Ta", 4.128, -0.928, 18.257], ["Ta", 7.289, 0.013, 18.324], ["Ta", 5.259, -4.205, 18.324], ["Ta", 6.274, 3.129, 18.457], ["Ta", 6.275, -2.096, 19.934], ["Ta", 9.369, -1.043, 19.96], ["Ta", 3.181, -3.149, 19.96], ["Ta", 5.25, 1.041, 19.979], ["Ta", 2.075, -0.007, 19.979], ["Ta", 3.136, 2.081, 21.6], ["Ta", 6.276, 3.129, 21.607], ["Ta", 4.191, -1.048, 21.6], ["Ta", 5.237, -4.18, 21.613], ["Ta", 7.315, -0.012, 21.613], ["Ta", 6.277, -2.096, 23.26], ["Ta", 5.222, 1.037, 23.286], ["Ta", 4.18, 4.172, 23.265], ["Ta", 3.149, -3.138, 23.266], ["Ta", 2.108, -0.004, 23.286], ["Ta", 5.232, -4.185, 24.919], ["Ta", 4.19, -1.055, 24.926], ["Ta", 3.142, 2.089, 24.926], ["Ta", 7.325, -0.007, 24.919], ["Ta", 6.279, 3.129, 24.915]], "upper_crystal": {"fills_the_heights_above_A": 25.742, "vectors_A": [[3.1352, 1.0451, 0.0], [-1.0451, 3.1352, 0.0], [-1.0451, -2.0902, 1.6524]], "atoms_A": [["Ta", 1.054, 3.129, 23.263]]}}, "run_times": ["r²SCAN relaxation between two leads, in our DFT code (106 atoms): 21 s on one H100.", "r²SCAN transmission in our DFT code (156 atoms): 154 s on one H100.", "PBEsol transmission in our DFT code (156 atoms): 206 s on one H100.", "LAK transmission in our DFT code (156 atoms): 166 s on one H100.", "PBEsol+SOC transmission in our DFT code (156 atoms): 1,190 s on one H100."]}